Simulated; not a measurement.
{"fragment": "Cu(acac)", "formula": "CuC5H7O2", "abbreviations": {"acac": "acetylacetonate, C5H7O2"}, "face": "θ-CuAl₂(001)", "about": "Part of a network of reactions for the thermal atomic layer deposition of CuAl2 on itself. The slab was cut from the crystal at rev-vdW-DF2's lattice (a = 6.044, c = 4.870 Å), and is 7.1 Å thick, with its lowest 55% of atoms held and Al outermost. In rev-vdW-DF2 it had the lowest surface energy of 29 endings of 9 low-index faces that aren't polar, each in its smallest cell, at chemical potentials midway between those of the film's equilibria with its two neighbouring solids. In rev-vdW-DF2's tests of this slab with Cl, CO and an adatom, a finer k-mesh than the energies' moved an energy of adsorption by up to 0.07 eV (5.8%), a wider cell (where the site was the same) by 0.02 eV (1.8%), and more held layers by 0.10 eV (8.0%), where the percentages are of those energies' mean size. The film is taken to be this form of the crystal, though it may grow in another, or be amorphous.", "method": "Plane-wave PAW DFT. rev-vdW-DF2 made the structures and vibrations, from starts that learned potentials proposed, and r²SCAN+rVV10, optB88-vdW and RPBE are single points on those structures. optB88-vdW is close kin to rev-vdW-DF2, so their agreement shows little, and RPBE has no dispersion, so it binds large fragments too weakly. A star marks what is adsorbed. Each fragment is alone in its cell on a clean face, where a film that grows is crowded and rough. Energies are electronic, with no zero-point energy unless they say so. The slab is Al64Cu24, with its lowest 48 atoms held, in a cell of 1.46 nm² by 25 Å, with a dipole correction. Its k-mesh is 3×3 for structures and 3×3 for energies, which are extrapolated from a Gaussian smearing of 0.2 eV. Each energy had a search for lower electronic states. rev-vdW-DF2's also tested for a magnet, and the other methods have spin only where it found one. Free molecules and solids were relaxed in rev-vdW-DF2 too, in cells and meshes of their own, and each method has one cutoff for them and the slab. Atoms count as bonded within 1.22 times the sum of their covalent radii plus 0.1 Å, and hollows of different stacking aren't told apart. Wavenumbers are with the slab held still, so by the reduced mass the stretch of a bond to one of its atoms is too low, by up to about half where that atom is much the lighter.", "search": "The learned potential PET-MAD relaxed 112 starts, which were made by docking it at random sites. It then tried 96 changes to the lowest. Another learned potential relaxed 144 more starts. DFT relaxed 2 of the proposed structures.", "known_errors": ["Against 9 binding energies of H, O and small molecules on Ru, Rh and Ir, derived from measurements, the mean absolute error was 0.33 eV (29% of the mean size) in rev-vdW-DF2, 0.49 (43%) in r²SCAN+rVV10, 0.33 (29%) in optB88-vdW and 0.29 (25%) in RPBE. In rev-vdW-DF2, all of them were too strong. RPBE's error is mostly that of NH₃ and two alkanes, which it binds too weakly or not at all. In rev-vdW-DF2, 7 differences between them of over 0.2 eV (0.61 on average) were 25% off, and 100% had the right sign. So rev-vdW-DF2 missed our pass mark (0.2 eV and 25%, with differences under 50% off and 85% right in sign). Trends between faces are barely tested. No measured case had a halogen, a precursor or a large ligand, or was on Mo or a compound.", "In all 26 whole reactions that were checked against tabulated enthalpies (of metal halides, carbonyls and RuO₄), all four methods put the way from the gaseous precursor to the film too far uphill, by a mean 1.6 to 1.9 eV a molecule (47% to 57% of the mean size). Their spread doesn't show this error, and how it's shared among the steps is unknown.", "A random 75 early fragments were searched again, about three times as hard and from another seed. In rev-vdW-DF2 that found a state over 0.1 eV lower (3% of a mean formation energy) in 6 of them, by at most 0.8 eV. The larger ones among them had had about 50 to 65 starts on PET-MAD, where later ones have 112."], "first_starts_that_became_something_else_on_PET-MAD": {"Cu* + acac*": 11}, "formation_energy_eV": {"reaction": "Cu(solid) + 5 CH4(g) + 2 H2O(g) → Cu(acac)* + 8.5 H2(g)", "rev-vdW-DF2": 3.2, "r²SCAN+rVV10": 3.87, "optB88-vdW": 2.75, "RPBE": 5.2, "range": "2.45 eV, 65% of their mean size (1.12 eV without RPBE)", "signs": "agree"}, "in_rev-vdW-DF2": {"bonded": "Cu to 3 Al; O to 1 Al; C to 1 Al; O to 2 Al", "bonds_to_the_slab_Å": {"Cu1–Al(s)": [2.39, 2.41, 2.43], "O7–Al(s)": [1.84], "C10–Al(s)": [2.08], "O15–Al(s)": [1.85, 1.9]}, "own_bonds_Å": {"C2–C6": 1.49, "Cu1–O7": 2.06, "C6–O7": 1.38, "C6–C8": 1.35, "C8–C10": 1.48, "C10–C11": 1.52, "C10–O15": 1.52}, "bader_charge_e": -3.29, "bader_charges_e": {"Cu1": -0.85, "C2": 0.03, "C6": 0.47, "O7": -1.31, "C8": -0.05, "C10": -0.19, "C11": 0.02, "O15": -1.43}, "work_function_eV": {"clean": 4.06, "with_it": 3.83}, "largest_move_of_a_slab_atom_Å": 0.79, "poses_and_their_eV_above_it_on_the_structures_mesh": [["Cu to 3 Al; O to 1 Al; C to 1 Al; O to 2 Al", 0.0], ["Cu to 4 Al and 1 Cu; O to 1 Al; C to 1 Al; O to 2 Al", 0.13]], "structure_Å": "Cu1 0.00 0.00 1.68; C2 0.11 -1.90 4.13; H3 -0.81 -1.46 3.70; H4 -0.19 -2.69 4.83; H5 0.63 -1.11 4.68; C6 0.97 -2.44 3.04; O7 1.36 -1.47 2.13; C8 1.35 -3.73 2.93; H9 0.97 -4.41 3.70; C10 2.25 -4.38 1.95; C11 3.23 -5.27 2.70; H12 3.93 -5.79 2.02; H13 3.82 -4.68 3.42; H14 2.68 -6.05 3.25; O15 3.08 -3.34 1.20; Al(s) -1.50 1.45 0.42; Al(s) -1.25 -1.50 0.26; Al(s) 1.48 1.31 0.33; Al(s) 2.01 -1.95 0.48; Al(s) 1.23 -5.22 0.35; Al(s) 4.10 -4.09 -0.16"}, "doubts": ["Some of these results are doubtful; see the notes after them."], "notes_on_the_results": {"doubts": ["It moves distant atoms of the slab by up to 0.51 Å, so its energy may include a change of the face itself."]}, "run_times": ["a search for a fragment's poses with the learned potential PET-MAD (103 atoms): 815 s on 16 vCPUs (AMD EPYC).", "relaxations with a learned potential, and not DFT (103 atoms): 40 s on one shared H100.", "rev-vdW-DF2 relaxation of a slab, 2 runs (103 atoms): 131 to 134 s each on 32 vCPUs (AMD EPYC).", "rev-vdW-DF2 relaxation of a slab (88 atoms): 45 s on 16 vCPUs (AMD EPYC).", "rev-vdW-DF2 single point on a slab, with a search for lower electronic states, 3 runs (88 to 103 atoms): 29 to 243 s each on 16 vCPUs (AMD EPYC).", "r²SCAN+rVV10 single point on a slab, with a search for lower electronic states, 2 runs (88 to 103 atoms): 112 to 148 s each on 16 vCPUs (AMD EPYC).", "optB88-vdW single point on a slab, with a search for lower electronic states, 2 runs (88 to 103 atoms): 32 to 42 s each on 16 vCPUs (AMD EPYC).", "RPBE single point on a slab, with a search for lower electronic states, 2 runs (88 to 103 atoms): 34 to 50 s each on 16 vCPUs (AMD EPYC).", "rev-vdW-DF2 force constants of an adsorbate by finite differences in the DFT code, 3 runs (103 atoms): 715 to 907 s each on 16 vCPUs (AMD EPYC)."]}